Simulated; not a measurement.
{"formula": "NbMn3Pt12", "space_group": "P4/mmm", "property": "electric field gradients and quadrupole couplings", "method": {"name": "r²SCAN", "program": "our DFT code", "known_error": "In our tests on 74 crystals, none a known magnet or with a U, 83 quadrupole couplings lay typically 10% from the measured ones, but small ones can be far off, and in four salts with nearly degenerate d orbitals Fe's Mössbauer splittings were mostly 1.6 to 3 times too large."}, "notes": ["The gradients are for atoms at rest. Vzz is the tensor's principal value of largest size. A coupling is the size of eQVzz/h, for the isotope's tabulated quadrupole moment Q (Stone, IAEA, INDC(NDS)-0833, 2021). A site's number counts its element's sites in the structure's order. The gradients are calculated with harder PAW data than usual, which can change the gradients at elements other than Pt by about a tenth.", "Spin–orbit coupling is left out, which can move the gradients at and beside Pt. In our tests it moved some heavy elements' by next to nothing, and Bi's in Bi₂Se₃ by over half.", "The gradients are those of the magnetic state, whose order, uneven filling of the orbitals or slight distortion can give a site a gradient or an asymmetry that the structure's symmetry forbids. Where it makes a site's atoms differ, the largest is given. An NQR line leaves out the hyperfine field of that order, which would split it.", "The remaining notes are on the crystal's structure and ground state.", "r²SCAN can give a metal moments that are too large, or that the real one lacks, and can choose the wrong order."], "caution": "Some of these results are doubtful; see the notes after them.", "structure": {"cell": {"a": 3.935, "c": 15.657}, "sites": [["Nb", "1a", 0, 0, 0], ["Mn", "1b", 0, 0, 0.5], ["Mn", "2g", 0, 0, 0.2548], ["Pt", "1c", 0.5, 0.5, 0], ["Pt", "1d", 0.5, 0.5, 0.5], ["Pt", "2h", 0.5, 0.5, 0.2506], ["Pt", "4i", 0, 0.5, 0.1245], ["Pt", "4i", 0, 0.5, 0.376]], "relaxed_in": "r²SCAN", "starting_structure": "a calculated one from the Alexandria database"}, "values": {"sites": {"Nb": {"Vzz_1e21_V_per_m2": -0.33, "asymmetry": 0.0, "isotope": "93Nb", "quadrupole_coupling_size_MHz": 2.57, "highest_NQR_line_MHz": 0.429}, "Mn1": {"Vzz_1e21_V_per_m2": -0.16, "asymmetry": 0.0, "isotope": "55Mn", "quadrupole_coupling_size_MHz": 1.29, "highest_NQR_line_MHz": 0.388}, "Mn2": {"Vzz_1e21_V_per_m2": 0.44, "asymmetry": 0.0, "isotope": "55Mn", "quadrupole_coupling_size_MHz": 3.48, "highest_NQR_line_MHz": 1.04}}}, "ground_state": {"method": "r²SCAN", "program": "our DFT code", "energy_above_hull_meV_per_atom": 4, "magnetic_order": "antiferromagnetic", "kind_of_order_is_decided_in_this_method": false}, "notes_on_the_results": {"notes": ["At Pt2, a coarser mesh of k-points changes the gradient by 13%.", "At Pt5, a coarser mesh of k-points changes the gradient by 6%.", "By Löwdin's projections, Pt1's d orbitals hold 8.92 electrons, and dxy + dx²−y² − (dxz + dyz)/2 − dz² is −0.05, with z along the axis of Vzz; Pt4's d orbitals hold 8.96 electrons, and dxy + dx²−y² − (dxz + dyz)/2 − dz² is +0.02, with z along the axis of Vzz; Pt5's d orbitals hold 9.02 electrons, and dxy + dx²−y² − (dxz + dyz)/2 − dz² is +0.09, with z along the axis of Vzz. These counts move charge from anions to cations, so they compare only between sites with like neighbours, and to about 0.03 electron. A positive imbalance makes Vzz more positive, but uneven p orbitals, which aren't counted, often outweigh it.", "The gradient at Pt1, Pt2, Pt3, Pt4 and Pt5 is what is left of large parts that cancel. In our repeats of gradients over 0.3 × 10²¹ V/m² that passed our other checks, our DFT code's and VASP's sizes differed by over a quarter at 3 of 36 sites of Pd and 12 of 55 of Pt.", "At Nb, Mn1 and Mn2, a coarser mesh of k-points may change the gradient by up to a quarter, or by 0.04 × 10²¹ V/m² where it is small.", "The remaining notes are on the crystal's structure and ground state.", "The magnetic order is undecided, since the lowest states are too close to rank with confidence."]}, "run_times": {"this_property": ["Our DFT code, r²SCAN single point with electric field gradients, 2 runs (32 atoms, spin-polarised, 800 eV cutoff): 1.9 min (200 k-points) and 2.4 min (128 k-points) on 16 vCPUs.", "Our DFT code, r²SCAN single point (32 atoms, 576 k-points, spin-polarised): 3.9 min on 16 vCPUs (Intel Xeon).", "Together these used 2.2 vCPU-hours."]}}